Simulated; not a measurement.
{"material": "amorphous Ge₁₈Te₇₂Se₁₀", "family": "infrared chalcogenide glasses", "design": {"base": "Te", "second": "Se", "second_percent": 10, "third": "Ge", "third_percent": 18, "fourth": null, "fourth_percent": 0}, "nominal_atomic_percent": {"Ge": 18.0, "Se": 10.0, "Te": 72.0}, "method": "One cell of this glass, which learned potentials quenched from the melt and DFT then relaxed. One cell's values scatter about the glass's. The melts were cooled under a load, which was chosen to bring six trial glasses near their measured densities. So fast a quench leaves more disorder than a real glass has, and the composition may really crystallise or unmix. VASP then calculated the cells in r²SCAN+rVV10 at one k-point, without spin. A cell counts as relaxed if no force is over 0.15 eV/Å. A learned potential proposes how the ions follow a strain or a field, and directions in which it slides are pinned. That can leave one cell's modulus a fifth too high. The moduli are Voigt's averages, an upper bound. Neighbours are counted within 0.4 Å of the sum of their covalent radii but not across four-membered rings, and their means are over the atoms. The mean bond length averages each kind of bond's median. The formation energy is from the elements' crystals and molecules, whose runs had their own cutoff and k-meshes, with no correction. The electrons' responses are plain r²SCAN's. The spectrum is of independent electrons on a finer mesh, with the empty bands raised by HSE06's shift. Tauc's line is fitted where α is 100,000 to 400,000 per cm. The index is at 1550 nm, from that spectrum alone. The index leaves out the defects' absorption, below the Tauc gap or under 0.25 eV in r²SCAN. A nearly gapless cell's index can be a fifth from the others'.", "check_against_measurements": {"summary": "Against measurements on chalcogenide films and glasses, this method's mean error, and its root-mean-square error in a change, were: density 3% low and 4% (32 cases, and 1 with no value); Young's modulus 14% low and 20% (32 cases); index 7% high and 11% (18 cases); dielectric constant κ 4% high and 24% (8 cases, and 2 with no value); Tauc gap 22% low and 29% (27 cases). Over amorphous materials of all sorts, they were 1% high and 2% for 50 bond lengths, and 1% high and 13% for 53 coordination numbers. Between like materials the Tauc gap did no better than predicting no change. There were too few cases to judge dielectric constant κ. No formation energy or thermal conductivity was compared.", "properties": {"density": {"bar": "met", "least_change_taken_as_resolved": "10%"}, "Young's modulus": {"bar": "missed, with an error in a change of 20%, against a bar of 13% and 44% for predicting no change", "least_change_taken_as_resolved": "22%"}, "refractive index": {"bar": "missed, with an error in a change of 11%, against a bar of 3.5% and 22% for predicting no change", "least_change_taken_as_resolved": "13%"}, "mean bond length": {"bar": "missed, with an error in a change of 2.7% among films, against a bar of 2% and 22% for predicting no change", "least_change_taken_as_resolved": "4%"}, "mean coordination number": {"bar": "missed, with an error in a change of 13% (15% among films), against a bar of 10% and 69% for predicting no change", "least_change_taken_as_resolved": "17%"}}, "failed": {"Tauc gap, between like materials": "an error in a change of 29%, against a bar of 9% and 24% for predicting no change"}}, "atoms_in_the_cell": {"Ge": 18, "Se": 10, "Te": 72}, "density_g_per_cm3": 5.3, "youngs_modulus_gpa": 18.537, "mean_coordination": 2.42, "mean_bond_length_angstrom": 2.657, "formation_energy_ev_per_atom": 0.04, "static_dielectric_constant": 26.2, "refractive_index": 4.103, "tauc_gap_ev": 0.671, "bulk_modulus_gpa": 14.653, "shear_modulus_gpa": 7.189, "electronic_dielectric_constant": 13.688, "hse06_gap_between_levels_at_gamma_ev": 0.956, "failures": [], "structure_from_the_learned_potential": {"cubic_cell_side_angstrom": 14.999, "positions_angstrom": {"Ge": [[12.713, 9.995, 0.795], [8.836, 9.724, 8.812], [2.371, 2.387, 12.951], [11.783, 7.08, 13.209], [2.44, 3.853, 1.098], [0.478, 9.645, 8.853], [13.378, 4.407, 4.967], [14.247, 2.253, 14.461], [10.436, 4.024, 7.71], [2.438, 1.479, 9.365], [4.916, 10.256, 1.296], [6.122, 7.815, 9.88], [8.963, 5.201, 4.652], [7.501, 3.314, 13.852], [2.674, 13.913, 11.428], [13.989, 9.652, 12.316], [8.006, 3.098, 10.613], [3.439, 11.903, 13.785]], "Se": [[2.72, 1.661, 0.181], [14.247, 11.059, 14.247], [8.511, 7.679, 9.992], [5.852, 2.605, 0.379], [11.651, 9.21, 12.148], [1.117, 14.519, 9.755], [1.704, 13.568, 13.585], [0.17, 1.788, 12.307], [14.773, 11.1, 10.617], [9.107, 5.835, 6.92]], "Te": [[10.117, 13.601, 4.27], [3.236, 7.504, 3.123], [9.059, 1.986, 2.652], [7.131, 0.554, 1.252], [4.125, 11.802, 11.283], [6.981, 14.764, 9.034], [3.979, 5.556, 14.836], [3.647, 7.733, 7.263], [13.398, 1.235, 8.534], [4.565, 13.868, 7.968], [13.197, 7.418, 0.441], [3.098, 3.764, 3.632], [6.488, 4.752, 11.898], [14.925, 4.371, 0.772], [6.004, 13.245, 4.845], [9.234, 6.572, 13.154], [10.402, 12.605, 12.402], [4.95, 8.08, 12.141], [13.393, 5.646, 11.705], [11.822, 2.893, 13.872], [3.528, 1.41, 7.0], [12.966, 4.64, 7.517], [13.112, 1.052, 2.994], [4.686, 0.512, 3.915], [5.394, 9.897, 8.374], [2.004, 11.197, 7.418], [2.029, 14.153, 4.81], [7.975, 9.39, 6.367], [7.984, 1.163, 12.363], [8.025, 7.384, 3.496], [8.994, 4.897, 0.325], [7.874, 12.594, 2.85], [1.113, 3.719, 9.458], [9.608, 1.621, 7.005], [14.98, 12.764, 6.343], [4.523, 9.831, 3.858], [1.938, 7.655, 9.662], [6.922, 8.796, 0.52], [10.63, 0.684, 0.035], [13.281, 10.818, 3.2], [13.864, 6.749, 3.905], [7.178, 3.253, 4.37], [10.509, 14.866, 10.761], [7.39, 11.547, 9.984], [5.176, 5.766, 8.535], [6.936, 10.095, 13.038], [10.083, 10.076, 0.77], [5.253, 12.783, 0.537], [0.631, 7.841, 5.64], [11.346, 10.305, 9.186], [9.062, 13.109, 6.781], [11.434, 11.566, 6.668], [0.987, 10.355, 3.42], [6.73, 2.544, 8.412], [14.658, 0.115, 0.959], [4.181, 1.18, 11.445], [0.451, 7.417, 12.427], [2.727, 4.911, 12.418], [13.555, 8.757, 7.332], [10.51, 7.537, 1.966], [2.781, 9.647, 14.878], [12.664, 13.719, 9.351], [10.416, 4.078, 10.3], [1.867, 12.735, 2.362], [10.501, 9.372, 5.183], [11.188, 4.296, 3.456], [1.892, 4.147, 6.789], [12.099, 0.893, 6.098], [0.069, 2.344, 4.662], [12.368, 13.636, 14.377], [7.964, 12.74, 13.96], [5.326, 5.508, 3.291]]}}, "structure_relaxed_by_dft": {"cubic_cell_side_angstrom": 15.234, "positions_angstrom": {"Ge": [[12.911, 10.062, 0.829], [9.041, 9.805, 8.929], [2.504, 2.434, 13.266], [11.968, 7.113, 13.489], [2.539, 3.905, 1.203], [0.468, 9.821, 9.015], [13.54, 4.558, 5.024], [14.579, 2.356, 14.761], [10.599, 4.117, 7.776], [2.368, 1.453, 9.589], [5.051, 10.45, 1.32], [6.193, 8.04, 10.003], [9.067, 5.333, 4.731], [7.67, 3.108, 14.01], [2.655, 14.15, 11.724], [14.064, 9.76, 12.471], [8.141, 3.157, 10.743], [3.531, 12.11, 14.013]], "Se": [[2.744, 1.696, 0.28], [14.295, 11.166, 14.406], [8.574, 7.837, 10.2], [5.935, 2.306, 0.159], [11.748, 9.217, 12.325], [1.038, 14.727, 10.091], [1.738, 13.732, 13.878], [0.304, 1.858, 12.621], [14.895, 11.222, 10.794], [9.23, 5.925, 7.02]], "Te": [[10.11, 14.051, 4.525], [3.349, 7.722, 2.974], [9.079, 2.106, 2.646], [7.298, 0.455, 1.358], [4.207, 12.11, 11.496], [7.146, 15.112, 8.901], [4.18, 5.5, 15.133], [3.637, 8.242, 7.423], [13.558, 1.183, 8.665], [4.582, 14.171, 8.304], [13.41, 7.501, 0.473], [3.163, 3.871, 3.747], [6.685, 4.759, 12.219], [0.051, 4.505, 0.787], [6.019, 13.366, 4.923], [9.452, 6.392, 13.376], [10.586, 12.8, 12.62], [5.039, 8.171, 12.283], [13.63, 5.759, 11.941], [12.214, 2.873, 13.861], [3.471, 1.389, 7.21], [13.139, 4.664, 7.595], [13.143, 1.371, 2.85], [4.798, 0.462, 4.067], [5.633, 10.257, 8.603], [1.989, 11.487, 7.675], [2.031, 14.416, 4.938], [8.16, 9.517, 6.469], [8.098, 1.051, 12.325], [8.113, 7.467, 3.464], [9.227, 4.609, 0.292], [8.016, 12.758, 3.095], [1.084, 3.73, 9.695], [9.811, 1.772, 6.939], [15.224, 12.985, 6.474], [4.537, 10.039, 3.88], [2.005, 7.898, 9.846], [7.056, 9.003, 0.444], [10.847, 0.837, 15.154], [13.576, 10.912, 3.207], [14.001, 6.933, 4.035], [7.275, 3.362, 4.468], [10.652, 14.903, 10.803], [7.714, 11.741, 10.061], [5.193, 6.169, 8.434], [6.94, 10.272, 13.2], [10.275, 10.169, 0.832], [5.39, 12.971, 0.464], [0.749, 7.796, 5.702], [11.584, 10.278, 9.288], [9.326, 13.235, 7.006], [11.636, 11.611, 6.79], [1.065, 10.572, 3.49], [6.814, 2.623, 8.547], [14.855, 0.228, 1.061], [4.174, 1.157, 11.627], [0.389, 7.572, 12.566], [2.845, 4.964, 12.744], [13.93, 8.76, 7.428], [10.64, 7.602, 2.021], [2.915, 9.846, 15.138], [12.88, 13.847, 9.384], [10.476, 4.312, 10.356], [1.881, 13.008, 2.491], [10.692, 9.44, 5.301], [11.305, 4.467, 3.52], [1.774, 4.073, 7.01], [12.344, 1.02, 6.171], [15.18, 2.462, 4.61], [12.462, 13.92, 14.553], [8.047, 12.948, 14.073], [5.364, 5.614, 3.233]]}}, "run_times": ["melt and quench on a learned NEP in LAMMPS, and an anneal on PET-MAD-S 1.6, 6 runs (100 atoms): 1,049 to 1,651 s each on 4 vCPUs (AMD EPYC).", "r²SCAN+rVV10 relaxation in VASP, 6 runs (100 atoms): 748 to 3,063 s each on 16 vCPUs (AMD EPYC).", "r²SCAN response to a field in VASP, 2 runs (100 atoms): 3,030 to 4,149 s each on 16 vCPUs (AMD EPYC).", "r²SCAN+rVV10 force constants in VASP, 2 runs (100 atoms): 783 to 838 s each on 16 vCPUs (AMD EPYC).", "r²SCAN+rVV10 elastic constants in VASP, 5 runs (100 atoms): 782 to 2,331 s each on 16 vCPUs (AMD EPYC, Intel Xeon).", "HSE06 levels in VASP, 3 runs (100 atoms): 196 to 269 s each on 16 vCPUs (AMD EPYC).", "r²SCAN optical spectrum in VASP, 3 runs (100 atoms): 587 to 834 s each on 16 vCPUs (AMD EPYC, Intel Xeon).", "r²SCAN response to a field in VASP, with no result: 11,833 s on 16 vCPUs (Intel Xeon)."]}